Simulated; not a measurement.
{"formula": "Na2Li(NH2)3", "space_group": "P4_2/m", "property": "band gap under pressure", "method": {"name": "r²SCAN, from cells of slightly less and more volume with the shape and atoms relaxed, at 0 K", "program": "dft", "known_error": "In our tests of r²SCAN on nine mostly stiff crystals without moments, the gap's dE/d ln V was on average 1.0 eV from the measured one and its dE/dP 7 meV per GPa, though a soft crystal's error per GPa can be many times that."}, "notes": ["The remaining notes are on the crystal's structure and ground state.", "The gap in r²SCAN is typically 20 to 30% too narrow, by our tests."], "structure": {"cell": {"a": 6.2, "c": 10.866}, "sites": [["Na", "2a", 0, 0, 0], ["Na", "2f", 0.5, 0.5, 0.25], ["Na", "4i", 0, 0.5, 0.1425], ["Li", "4j", 0.3578, 0.3473, 0], ["N", "4j", 0.2742, 0.6607, 0], ["N", "8k", 0.2015, 0.7236, 0.3389], ["H", "8k", 0.0557, 0.6554, 0.3586], ["H", "8k", 0.1652, 0.1627, 0.2266], ["H", "8k", 0.2432, 0.3082, 0.4263]], "relaxed_in": "r²SCAN", "starting_structure": "a calculated one from the Materials Project"}, "values": {"gap_slope_with_pressure_meV_per_GPa": 136, "gap_slope_with_log_volume_eV": -3.84, "least_direct_gap_slope_with_log_volume_eV": -3.66, "hydrostatic_bulk_modulus_GPa": 28.3}, "ground_state": {"method": "r²SCAN", "program": "dft", "energy_above_hull_meV_per_atom": 0, "band_gap_eV": 3.1, "magnetic_order": "none"}, "notes_on_the_results": {"notes": ["With 2% less and more volume (steps of 0.02 in ln V), and the shape and atoms relaxed, the pressure changes by +0.60 and −0.53 GPa, which is a bulk modulus of 28.3 GPa. Each 1% of volume changes a by 0.27% and c by 0.45%.", "The r²SCAN gap changes by +77 meV when squeezed and by −77 meV when stretched, so dE/d ln V is −3.84 eV and dE/dP is 135.7 meV per GPa.", "The least direct gap changes by +73 meV when squeezed and by −73 meV when stretched, so its dE/d ln V is −3.66 eV and its dE/dP is 129.1 meV per GPa."]}, "run_times": {"this_property": ["r²SCAN relaxation in a fixed cell, 7 runs (48 atoms, 100 k-points): from 12 s (1 step) to 27 s (6 steps) on 16 vCPUs (AMD EPYC), summing to 2.3 min.", "r²SCAN single point with band energies, 3 runs (48 atoms, 36 k-points, bands at 52 k-points): 9 to 21 s each on 16 vCPUs (AMD EPYC), summing to 40 s.", "Together these used 47 vCPU-minutes."]}}